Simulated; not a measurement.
{"material": "I-4 Zr₃Te(100) on P6/mmm YSi₂(10-10)", "family": "joints between two conductors", "design": {"substrate": "YSi2 P6/mmm", "film": "Zr3Te", "fit": 1}, "method": "One abrupt interface between two stoichiometric slabs in vacuum, at 0 K, with the film strained to the substrate. Indices are on the axes of each space group's standard setting. Each crystal was relaxed beforehand in r²SCAN+rVV10 in VASP. The learned potential PET-MAD ranked its faces and endings, and with D3 chose the arrangement, and but for magnetic metals and some other magnets set the film's thinning and inner displacements and each slab's far face, which DFT holds as they are. r²SCAN+rVV10 in our DFT code (PAW, 480 eV, dipole correction) relaxed up to 6 Å on each side of the interface, and the same atoms of each slab alone, for up to three pairs of endings. The values are those of the pair with the highest work of separation less the cost of its two cuts, which is the potential's less what the bare slabs gain in DFT.", "check_against_measurements": {"summary": "The works were compared with published values for 30 pairs. The 6 pairs of solid elements, whose values rest on estimated surface energies, were 0.27 J/m² off (root mean square), but the 24 of a metal on a carbide, nitride or boride, mostly measured as liquid drops and then raised by 28% (the median by which the solid metals' calculated surface energies exceed their liquids' measured surface tensions), were 1.3 J/m² too high on average, and their differences hardly beat predicting none (1.15 against 1.26 J/m²). The work functions of 41 faces, nearly all of elements, were 0.31 eV off, and 0.11 eV too low on average. Works between other compounds, and the distance, are unchecked. About a fifth of the library was added after this comparison: most of its magnets, ordered alloys and semimetals, every crystal of over 24 atoms, and those with Pr, Nd or a noble gas.", "properties": {"work of separation": {"bar": "missed, with an error in a change of 1.18 J/m², against a bar of 0.45 and 1.44 for predicting no change", "least_change_taken_as_resolved": "1.45 J/m²"}, "contact potential": {"bar": "missed, with an error in a change of 0.41 eV, against a bar of 0.30 and 0.82 for predicting no change", "least_change_taken_as_resolved": "0.45 eV"}}}, "warnings": ["Nothing tests how far the two crystals would react in time, or whether this interface could be grown. Other faces, endings or oxygen contents can give very different values."], "caution": "Some of these results are doubtful; see the notes after them.", "substrate": {"formula": "YSi2", "space_group": "P6/mmm", "lattice_lengths_A": [4.067, 4.067, 3.975], "face": "(10-10)", "cells_in_the_ending": 1, "outer_planes_before_relaxing": "Si, Y at 1.2 Å, Si at 2.3 Å", "on_the_relaxed_bare_face": "each element's outermost atom lies at a depth of 0.0 Å for Si and 1.1 Å for Y", "bare_work_function_eV": 4.58}, "film": {"formula": "Zr3Te", "space_group": "I-4", "lattice_lengths_A": [11.365, 11.365, 5.649], "face": "(100)", "cells_in_the_ending": 1, "outer_planes_before_relaxing": "Zr₂, ZrTe at 0.9 Å, ZrTe at 1.5 Å, Zr₂ at 2.2 Å", "on_the_relaxed_bare_face": "each element's outermost atom lies at a depth of 0.0 Å for Zr and 0.1 Å for Te", "note": "The lattice lengths are the unstrained crystal's, and the bare levels the strained film's.", "bare_work_function_eV": 3.24}, "fit": "1 cell of Zr₃Te(100) on 4 of YSi₂(10-10), with [001] along [1-213], in 64.7 Å² and 96 atoms; the film is strained by +1.6% and −0.8% in the plane and −0.2% along its normal", "values": {"work_of_separation_J_per_m2": 2.99, "shortest_distance_across_A": 2.68, "contact_potential_eV": -1.33}, "standard_errors": {}, "definitions": {"work_of_separation_J_per_m2": "The energy to part the interface into two relaxed slabs, with the film still strained.", "shortest_distance_across_A": "The shortest distance between an atom of the substrate and one of the film.", "contact_potential_eV": "The film's work function less the substrate's, on the bare faces that join."}, "search": ["the learned potential PET-MAD, with D3's dispersion, relaxed 30 placings of 3 pairs of endings, and has a work of separation of 3.00 J/m² for this one", "YSi₂ ends, before relaxing and in one cell of its face, in Si, Y at 1.2 Å, Si at 2.3 Å", "Zr₃Te ends, before relaxing and in one cell of its face, in Zr₂, ZrTe at 0.9 Å, ZrTe at 1.5 Å, Zr₂ at 2.2 Å"], "other_endings": ["in the same DFT with Zr₃Te ending in Zr, ZrTe at 0.7 Å, Zr at 0.9 Å, ZrTe at 1.6 Å, which ranks 0.28 J/m² behind: contact potential −1.40 eV and work of separation 2.72 J/m², with a bare work function of 3.18 eV for Zr₃Te and Zr–Si nearest across (its joined cell's furthest atom, of Si, moved 2.22 Å; less sure, for a rearranged joined cell)", "in the same DFT with Zr₃Te ending in ZrTe, Zr at 0.8 Å, Zr₂ at 1.4 Å, ZrTe at 2.1 Å, which ranks 0.72 J/m² behind: contact potential −0.94 eV and work of separation 2.30 J/m², with a bare work function of 3.64 eV for Zr₃Te and Zr–Si nearest across (its joined cell's furthest atom, of Si, moved 1.77 Å; less sure, for a rearranged joined cell)"], "bonding": "shortest distance across 2.68 Å (Zr–Si, the film's atom first); contacts within 1.17 times their covalent radii and 0.7 Å of both atoms' shortest: Zr–Si 24.7 per nm² at 2.68–3.25 Å, Zr–Y 1.5 per nm² at 3.42 Å", "structure": {"cell_A": [[3.975, 4.067, 0.0], [-7.951, 8.133, 0.0], [0.0, 0.0, 44.8]], "symbols": "Si Y Si Si Y Si Si Y Si Si Y Si Si Y Si Si Y Si Si Y Si Si Y Si Si Y Si Si Y Si Si Y Si Si Y Si Si Y Si Si Y Si Si Y Si Si Y Si Zr Zr Te Zr Zr Te Zr Zr Zr Zr Te Zr Zr Te Zr Zr Zr Zr Te Zr Zr Te Zr Zr Zr Zr Te Zr Zr Te Zr Zr Zr Zr Te Zr Zr Te Zr Zr Zr Zr Te Zr Zr Te Zr Zr", "substrate_atoms": 48, "positions_from_the_learned_potential_A": [[-1.99, 8.13, 7.26], [-3.97, 6.1, 8.35], [-1.99, 4.06, 9.54], [-1.99, 6.1, 10.74], [-0.0, 8.13, 11.94], [-1.99, 6.1, 13.06], [-1.99, 8.13, 14.23], [-4.04, 6.09, 15.34], [-1.97, 4.39, 16.6], [-2.07, 6.02, 19.48], [-0.03, 8.04, 18.69], [-0.15, 5.79, 20.92], [-5.96, 8.13, 7.26], [-3.97, 10.17, 8.35], [-1.99, 8.13, 9.54], [-1.99, 10.16, 10.74], [-3.98, 8.13, 11.94], [-5.96, 6.1, 13.06], [-5.96, 8.13, 14.23], [-3.98, 10.11, 15.36], [-2.04, 7.96, 16.58], [-1.99, 10.08, 17.81], [-4.03, 8.11, 18.74], [-4.06, 6.15, 20.95], [1.99, 4.06, 7.26], [0.0, 2.03, 8.35], [-5.96, 8.13, 9.54], [-5.96, 10.16, 10.74], [-3.98, 12.2, 11.94], [1.99, 2.03, 13.06], [1.99, 4.07, 14.23], [0.01, 2.05, 15.34], [-6.02, 8.04, 16.56], [-5.97, 10.1, 17.71], [-3.98, 12.14, 18.85], [-5.91, 10.03, 20.07], [-1.99, 4.06, 7.26], [0.0, 6.1, 8.35], [1.99, 4.06, 9.54], [1.99, 6.1, 10.74], [-0.0, 4.07, 11.94], [-1.99, 2.03, 13.06], [-1.99, 4.07, 14.23], [0.03, 6.13, 15.32], [2.08, 4.05, 16.55], [-1.99, 2.14, 17.56], [0.08, 4.02, 18.67], [-1.79, 2.02, 19.91], [-1.67, 5.85, 37.54], [1.06, 5.01, 37.15], [-3.74, 3.87, 37.32], [-5.21, 7.48, 36.79], [-2.45, 8.49, 36.15], [1.55, 2.15, 36.43], [-1.2, 3.38, 35.83], [3.7, 4.08, 35.37], [-3.42, 5.86, 34.9], [-0.19, 6.23, 34.74], [-6.15, 6.46, 34.18], [-4.78, 9.07, 34.13], [1.06, 3.31, 33.62], [-1.48, 1.83, 33.38], [-1.91, 7.81, 32.85], [-2.06, 4.59, 32.59], [-3.84, 11.92, 32.21], [-4.59, 6.94, 31.73], [-5.71, 9.76, 31.42], [0.48, 5.62, 31.34], [-0.44, 2.47, 30.6], [-0.29, 8.38, 30.55], [-3.1, 9.47, 30.23], [-2.17, 6.25, 29.74], [2.56, 3.86, 29.34], [-6.2, 8.14, 29.07], [-0.15, 4.48, 28.54], [-2.71, 3.02, 28.4], [-4.9, 5.34, 27.88], [-3.49, 7.96, 27.74], [0.09, 1.71, 27.23], [-4.09, 10.71, 26.97], [-1.94, 5.79, 26.61], [1.37, 4.84, 26.0], [0.14, 7.71, 25.81], [-5.49, 7.63, 25.71], [-2.57, 8.6, 24.89], [1.7, 2.18, 24.69], [-1.21, 3.31, 24.74], [-3.98, 12.12, 24.21], [-3.72, 5.82, 23.75], [-0.61, 6.03, 23.64], [-2.59, 10.38, 22.52], [-4.99, 8.75, 22.25], [0.44, 2.88, 21.95], [2.05, 5.37, 22.81], [-1.88, 7.74, 21.66], [-2.36, 4.12, 21.62]], "relaxed_positions_A": [[-1.99, 8.13, 7.26], [-3.97, 6.1, 8.35], [-1.99, 4.06, 9.54], [-1.99, 6.1, 10.74], [-0.0, 8.13, 11.94], [-1.99, 6.1, 13.06], [-1.99, 8.13, 14.23], [-4.03, 6.08, 15.32], [-1.97, 4.34, 16.55], [-2.04, 6.05, 19.45], [-0.0, 8.06, 18.65], [-0.14, 5.82, 20.89], [-5.96, 8.13, 7.26], [-3.97, 10.17, 8.35], [-1.99, 8.13, 9.54], [-1.99, 10.16, 10.74], [-3.98, 8.13, 11.94], [-5.96, 6.1, 13.06], [-5.96, 8.13, 14.23], [-3.99, 10.11, 15.35], [-2.02, 7.96, 16.56], [-1.97, 10.08, 17.81], [-4.03, 8.12, 18.7], [-4.03, 6.16, 20.93], [1.99, 4.06, 7.26], [0.0, 2.03, 8.35], [-5.96, 8.13, 9.54], [-5.96, 10.16, 10.74], [-3.98, 12.2, 11.94], [1.99, 2.03, 13.06], [1.99, 4.07, 14.23], [0.0, 2.04, 15.33], [-6.03, 8.01, 16.54], [-5.97, 10.08, 17.67], [-4.01, 12.17, 18.76], [-5.93, 10.03, 20.03], [-1.99, 4.06, 7.26], [0.0, 6.1, 8.35], [1.99, 4.06, 9.54], [1.99, 6.1, 10.74], [-0.0, 4.07, 11.94], [-1.99, 2.03, 13.06], [-1.99, 4.07, 14.23], [0.04, 6.12, 15.28], [2.05, 4.02, 16.53], [-2.03, 2.09, 17.56], [0.05, 3.99, 18.66], [-1.86, 2.01, 19.91], [-1.66, 5.84, 37.57], [1.07, 5.0, 37.18], [-3.73, 3.86, 37.35], [-5.2, 7.47, 36.83], [-2.45, 8.48, 36.19], [1.56, 2.14, 36.47], [-1.19, 3.37, 35.86], [3.7, 4.07, 35.4], [-3.41, 5.85, 34.94], [-0.18, 6.22, 34.78], [-6.14, 6.45, 34.21], [-4.77, 9.06, 34.16], [1.06, 3.3, 33.65], [-1.47, 1.82, 33.41], [-1.91, 7.8, 32.88], [-2.05, 4.58, 32.62], [-3.84, 11.91, 32.25], [-4.59, 6.93, 31.76], [-5.7, 9.75, 31.45], [0.49, 5.61, 31.37], [-0.44, 2.46, 30.63], [-0.28, 8.37, 30.58], [-3.09, 9.46, 30.27], [-2.17, 6.24, 29.77], [2.56, 3.85, 29.37], [-6.2, 8.13, 29.1], [-0.14, 4.47, 28.57], [-2.71, 3.01, 28.43], [-4.89, 5.33, 27.92], [-3.48, 7.95, 27.77], [0.1, 1.7, 27.26], [-4.08, 10.7, 27.0], [-1.94, 5.81, 26.61], [1.39, 4.83, 26.02], [0.15, 7.72, 25.85], [-5.47, 7.58, 25.73], [-2.55, 8.61, 24.92], [1.73, 2.15, 24.72], [-1.18, 3.34, 24.78], [-3.96, 12.1, 24.18], [-3.71, 5.84, 23.79], [-0.58, 6.05, 23.64], [-2.53, 10.35, 22.54], [-5.01, 8.75, 22.25], [0.49, 2.88, 21.99], [2.06, 5.37, 22.88], [-1.88, 7.75, 21.66], [-2.33, 4.15, 21.64]], "largest_force_eV_per_A": 0.024}, "notes_on_the_results": {"warnings": ["The joined cell has rearranged, moving an atom of Si in YSi₂ by 2.1 Å, and another search could end elsewhere."]}, "run_times": ["structure search with the learned potential PET-MAD and D3 (96 atoms): 193 s on 16 vCPUs (AMD EPYC).", "r²SCAN+rVV10 relaxation of a slab in our DFT code, 7 runs (48 to 96 atoms): 57 to 415 s each on 16 vCPUs (AMD EPYC, Intel Xeon).", "r²SCAN+rVV10 single point of a slab in our DFT code, 7 runs (48 to 96 atoms): 71 to 523 s each on 16 vCPUs (Intel Xeon)."]}